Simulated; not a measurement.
{"formula": "SrLaNi4", "space_group": "F-43m", "property": "plasma frequency and Fermi velocity", "method": {"name": "r²SCAN", "program": "The DFT code and BoltzTraP2 26.3.1", "known_error": "In our tests on 28 metals, its plasma frequencies missed the measured ones by 13% in the median and were mostly too high, most of all in the magnets Fe and FeSn, at 1.7 and 2.6 times the measured."}, "notes": ["BoltzTraP2 interpolated the bands from 195 irreducible k-points. The sums over the Fermi surface are at 300 K, without spin–orbit coupling. The plasma frequency is Drude's, unscreened. All electrons are taken to have one mean free path λ, which isn't calculated. Correlations that make electrons heavier are left out."], "structure": {"cell": {"a": 7.318}, "sites": [["Sr", "4a", 0, 0, 0], ["La", "4c", 0.25, 0.25, 0.25], ["Ni", "16e", 0.6248, 0.6248, 0.6248]], "relaxed_in": "r²SCAN", "starting_structure": "a calculated one from the Alexandria database"}, "values": {"plasma_frequency_eV": 3.07, "rms_fermi_velocity_1e5_m_per_s": 2.48, "resistivity_times_mean_free_path_1e-16_ohm_m2": 14.4}, "ground_state": {"method": "r²SCAN", "program": "dft", "energy_above_hull_meV_per_atom": 124, "magnetic_order": "none"}, "notes_on_the_results": {"notes": ["On their own k-mesh, these sums have 0.95 states per eV and atom at the Fermi level."]}, "run_times": {"this_property": ["r²SCAN single point with band energies, 5 runs (6 atoms, 432 k-points): from 12 s (bands at 35 k-points) to 37 s (bands at 320 k-points) on 4 vCPUs, summing to 1.9 min.", "BoltzTraP2, band interpolation and Boltzmann transport, 3 runs (6 atoms, 6 bands): from 3 s (35 irreducible k-points) to 4 s (84 irreducible k-points) on 4 vCPUs (AMD EPYC), summing to 10 s.", "Together these used 8.4 vCPU-minutes."]}}